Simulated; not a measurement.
{"formula": "La2YMgN", "space_group": "P4/mmm", "property": "plasma frequency and Fermi velocity", "method": {"name": "r²SCAN+rVV10", "program": "The DFT code and BoltzTraP2 26.3.1", "known_error": "In our tests on 28 metals, its plasma frequencies missed the measured ones by 13% in the median and were mostly too high, most of all in the magnets Fe and FeSn, at 1.7 and 2.6 times the measured."}, "notes": ["BoltzTraP2 interpolated the bands from 384 irreducible k-points. The sums over the Fermi surface are at 300 K, without spin–orbit coupling. The plasma frequency is Drude's, unscreened. All electrons are taken to have one mean free path λ, which isn't calculated. Correlations that make electrons heavier are left out."], "structure": {"cell": {"a": 5.226, "c": 4.77}, "sites": [["La", "2e", 0, 0.5, 0.5], ["Y", "1a", 0, 0, 0], ["Mg", "1c", 0.5, 0.5, 0], ["N", "1b", 0, 0, 0.5]], "relaxed_in": "r²SCAN+rVV10", "starting_structure": "a calculated one from the Alexandria database"}, "values": {"plasma_frequency_eV": 3.46, "rms_fermi_velocity_1e5_m_per_s": 3.77, "resistivity_times_mean_free_path_1e-16_ohm_m2": 16.3, "lowest_plasma_frequency_eV": 3.12, "highest_plasma_frequency_eV": 3.61, "resistivity_times_mean_free_path_along_best_axis_1e-16_ohm_m2": 14.7, "resistivity_times_mean_free_path_along_worst_axis_1e-16_ohm_m2": 20.4}, "ground_state": {"method": "r²SCAN+rVV10", "program": "dft", "energy_above_hull_meV_per_atom": 108, "magnetic_order": "none"}, "notes_on_the_results": {"notes": ["The plasma frequency is 3.61 eV in the ab plane and 3.12 along c, with a root mean square of 3.46. On their own k-mesh, these sums have 0.84 states per eV and atom at the Fermi level.", "The resistivity times λ is 14.7 × 10⁻¹⁶ Ω m² in the ab plane and 20.4 along c, with a harmonic mean of 16.3."]}, "run_times": {"this_property": ["r²SCAN+rVV10 single point with band energies, 2 runs (5 atoms, 360 k-points): 13 s (bands at 70 k-points) and 17 s (bands at 164 k-points) on 4 vCPUs (Intel Xeon).", "r²SCAN+rVV10 single point with band energies, 3 runs (5 atoms, 360 k-points): from 6 s to 16 s (both of those: bands at 320 k-points) on 16 vCPUs, summing to 30 s.", "BoltzTraP2, band interpolation and Boltzmann transport, 3 runs (5 atoms, 5 bands): from 4 s (70 irreducible k-points) to 4 s (384 irreducible k-points) on 4 vCPUs (AMD EPYC), summing to 12 s.", "Together these used 11 vCPU-minutes."]}}